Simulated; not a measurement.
{"formula": "Sc3Ga3Al2", "space_group": "Cmcm", "property": "optical response and colour of a metal", "method": {"name": "r²SCAN", "program": "dft", "known_error": "In our tests on 21 metals, its reflectance near 633 nm missed the measured one by 4 percentage points in the median, but by 19 to 28 in copper, TiN and AuAl₂, and in an earlier test by 38 in VN."}, "notes": ["The spectrum is that of independent particles, without local fields or spin–orbit coupling. The free electrons' damping isn't calculated, but taken as 0.1 eV. The transitions between bands are smeared by 0.1 eV, and their lifetimes, which would smooth peaks and dips, are left out.", "A reflectance is a flat surface's at normal incidence, and the colour is that of its mirror reflection in daylight. They and ε are means over polarisations. The film is free-standing and has that mean ε, and the sunlight is AM1.5G. The sphere is far smaller than the wavelength, and a value for a range is a mean over photon energy.", "The lowest plasmon is taken as the first energy at which ε₁ rises through zero with an ε₂ under 2, or under 5 if that zero is sharp. The strongest peak of energy loss can lie far higher. Over 8 eV ε₁ often grazes zero, so the plasmon can be many eV wide, and another zero could have counted. Its energy hasn't been tested against measurement."], "structure": {"cell": {"a": 4.16, "b": 10.396, "c": 13.707}, "sites": [["Sc", "4c", 0, 0.1495, 0.25], ["Sc", "8f", 0, 0.4287, 0.1164], ["Ga", "4c", 0, 0.8663, 0.25], ["Ga", "8f", 0, 0.1063, 0.0437], ["Al", "8f", 0, 0.2814, 0.5999]], "relaxed_in": "r²SCAN", "starting_structure": "a calculated one from the Alexandria database"}, "values": {"unscreened_plasma_energy_of_free_electrons_eV": 2.79, "least_unscreened_plasma_energy_over_polarisations_eV": 2.54, "polarisation_of_plasmon_and_onset": "along c", "lowest_plasmon_eV": 14.53, "interband_onset_eV": null, "reflectance_percent": {"450 nm": 48, "550 nm": 51, "633 nm": 52, "650 nm": 53}, "permittivity_at_633_nm": {"ε1": 0.43, "ε2": 20}, "interband_ε2": {"0.5 eV": 78, "0.75 eV": 49, "1 eV": 34, "1.25 eV": 28, "1.5 eV": 22, "2 eV": 19, "3 eV": 14, "5 eV": 12}, "colour_CIELAB": {"L*": 77, "a*": 0, "b*": 3, "C*": 3}, "sunlight_absorbed_by_an_opaque_piece_percent": 43, "daylight_through_a_10_nm_film_percent": 25, "width_of_hyperbolic_range_eV": 0.0, "absorption_of_a_small_sphere_in_water_um2_per_um3": {"400 to 700 nm": 15, "700 to 1350 nm": 5.5}, "mean_interband_ε2_from_800_to_2500_nm": 39}, "ground_state": {"method": "r²SCAN", "program": "dft", "energy_above_hull_meV_per_atom": 46, "magnetic_order": "none"}, "notes_on_the_results": {"notes": ["The free electrons' plasma energy is 2.79 eV (2.6 along a, 2.5 along b and 3.2 along c). The plasmon is given for light polarised along c, where the crystal conducts best. That polarisation's ε₁ first rises through zero at 1.97 eV, but with an ε₂ of 13 that is too damped to count as a plasmon. The lowest zero that is sharp, or has little loss, is the plasmon at 14.53 eV.", "For light polarised along c, the ε₂ of the transitions between bands is already over 1 at 0.3 eV, the lowest energy that is looked at, so no onset is given. A clear window, in which it stays under 1 just above the plasmon, is looked for only where the plasmon lies under 5 eV.", "At 633 nm, by axis, ε is 4.5 + 20i along a, −3.0 + 26i along b and −0.25 + 13i along c. Depending on the polarisation, it reflects 50% along a, 60% along b and 47% along c, a contrast of 13 points.", "The absorption of a small sphere of it in water has no strong, clear peak between 0.5 and 5 eV, but rises to 45 μm² per μm³ by 5 eV. The sphere's plasmon needs ε₁ near −3.5 and a small ε₂.", "From 1.25 eV to 3.05 eV, ε₁ is negative for one polarisation and positive for another, and that is the widest of several such stretches. But to count as hyperbolic it has to be larger in size than ε₂ in both, and no such range is 0.05 eV wide. Within that stretch it comes nearest at 1.74 eV, where ε is 6.8 + 22i along a, 0.26 + 25i along b and −5.2 + 17i along c."]}, "run_times": {"this_property": ["r²SCAN single point with independent-particle optics (16 atoms, 288 k-points, 144-point k-mesh for the optics, 197 bands, k·p interpolation between the k-points): 51 s on 16 vCPUs (AMD EPYC)."]}}